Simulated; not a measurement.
{"formula": "Ti2WFe", "space_group": "P4/mmm", "property": "orbital make-up of the electronic states", "method": {"name": "r²SCAN, with Löwdin's projections of the states", "program": "our DFT code", "known_error": "In our tests on 61 crystals, our DFT code and VASP agreed within 0.05 eV on a centre and 1 point on a share nine times in ten, but another choice of orbitals often changes a share by 10 to 60% of itself, and typically moves a centre by 0.1 eV, or by 0.3 for an early metal's d and 0.7 for a metal's p."}, "notes": ["Our DFT code projects the states on free atoms' orbitals, made orthogonal by Löwdin's method, and our own script averages over energy, so counts and shares are approximate.", "A shell's centre is the mean energy of the middle 80% of its filled states, over all its element's atoms, and its marks are the means around their 10% and 90% points. Its count includes its share of the bonds, so a formally empty shell has one too.", "Energies are from the Fermi level, and states are counted down to −12 eV, or −17 for Ti 3d and W 5d. A shell may have gaps between its marks, so its centre is a mean and needn't be a level. Weight in a distant band can pull a mark far out, and the centre too.", "Densities of states are of both spins, and are converged to about 5%, except beside narrow peaks and in dips. Those at the Fermi level are averaged over about 0.1 eV, so beside a steep edge they take in its tail.", "The rest of the states lies in shells that aren't named, such as most elements' outer s, or in no orbital, as between the atoms. Most metals' empty p shells aren't projected on, so their neighbours' counts and shares take in part of that weight.", "These states are calculated without spin–orbit coupling, which would split W 5d.", "The remaining notes are on the crystal's structure and ground state.", "r²SCAN puts the magnetic metals Cr, Fe and Co too low in energy beside many of their compounds, so one that has been made can seem unstable, most of all where that element is among its competing phases.", "r²SCAN can give a metal moments that are too large, or that the real one lacks, and can choose the wrong order."], "values": {"filled_shells": {"Ti 3d": {"electrons_per_atom": 2.9, "centre_eV": -1.62, "lower_mark_eV": -3.5, "upper_mark_eV": -0.3}, "W 5d": {"electrons_per_atom": 5.2, "centre_eV": -1.87, "lower_mark_eV": -3.6, "upper_mark_eV": -0.4}, "Fe 3d": {"electrons_per_atom": 6.8, "centre_eV": -1.96, "lower_mark_eV": -3.3, "upper_mark_eV": -0.5}}, "states_at_the_fermi_level_per_eV_per_atom": 1.05, "mean_states_per_eV_per_atom_in_ranges_from_the_fermi_level": {"−1.5 to 0 eV": 1.43, "−0.3 to 0 eV": 1.4, "0 to 0.3 eV": 0.77, "0 to 1.5 eV": 0.7}, "shares_at_the_fermi_level_percent": {"Ti 3d": 38, "Fe 3d": 26, "W 5d": 22, "the rest": 14}, "states_at_the_fermi_level_per_eV_per_atom_of_its_element": {"Ti 3d": 0.79, "W 5d": 0.94, "Fe 3d": 1.09}}, "structure": {"cell": {"a": 3.084, "c": 6.216}, "sites": [["Ti", "2g", 0, 0, 0.2621], ["W", "1c", 0.5, 0.5, 0], ["Fe", "1d", 0.5, 0.5, 0.5]], "relaxed_in": "r²SCAN", "starting_structure": "a calculated one from the Alexandria database"}, "ground_state": {"method": "r²SCAN", "program": "our DFT code", "energy_above_hull_meV_per_atom": 121, "magnetic_order": "antiferromagnetic"}, "notes_on_the_results": {"notes": ["Within 1.5 eV of the Fermi level the density of states, per eV and atom and averaged over about 0.1 eV, is highest (1.66) at −1.10 eV. Within 1.5 eV of the Fermi level it is lowest (0.55) at the upper end of that range."]}, "run_times": {"this_property": ["Our DFT code, r²SCAN single point with density of states (8 atoms, 432 k-points, 2,646-point k-mesh for the density of states, spin-polarised): 34 s on 16 vCPUs (Intel Xeon)."]}}